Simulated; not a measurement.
{"formula": "MoPt9In2", "space_group": "P4/mmm", "property": "Bader charges", "method": {"name": "r²SCAN, with Bader's analysis of the density", "program": "our DFT code", "known_error": "In our tests on over 100 crystals, our DFT code's and VASP's mean charges of an element differed by 0.01 e in the median, and by about 0.3 e at most, in perchlorates, where our DFT code's match a calculation with all the electrons."}, "notes": ["Sites are numbered by element in the order of the structure's list, and are given only where an element's atoms differ by 0.05 e or more.", "A Bader charge is not an oxidation state: in a salt it's usually smaller, and in an alloy it also counts how the atoms share the space.", "Our own script averages the atoms' charges, and gives any maximum of the density on a bond between two like atoms of a non-metal or metalloid to those atoms.", "Electrons between the atoms, as in an electride, count as an atom's unless the density has a maximum there.", "The values leave out spin–orbit coupling.", "The remaining notes are on the crystal's structure and ground state.", "r²SCAN can give a metal moments that are too large, or that the real one lacks, and can choose the wrong order."], "caution": "The crystal's structure or ground state is in some doubt; see the notes after the results.", "structure": {"cell": {"a": 3.987, "c": 11.985}, "sites": [["Mo", "1a", 0, 0, 0], ["Pt", "1c", 0.5, 0.5, 0], ["Pt", "2e", 0, 0.5, 0.5], ["Pt", "2h", 0.5, 0.5, 0.3292], ["Pt", "4i", 0, 0.5, 0.1573], ["In", "2g", 0, 0, 0.3341]], "relaxed_in": "r²SCAN", "starting_structure": "a calculated one from the Alexandria database"}, "values": {"mean_charges_e": {"Mo": 1.31, "Pt": -0.39, "In": 1.11}, "charges_of_unlike_sites_e": {"Pt1": -0.34, "Pt2": -0.39, "Pt3": -0.43, "Pt4": -0.39}, "mean_basin_volumes_Å3": {"Mo": 12.1, "Pt": 16.9, "In": 12.9}}, "ground_state": {"method": "r²SCAN", "program": "our DFT code", "energy_above_hull_meV_per_atom": 0, "magnetic_order": "antiferromagnetic", "kind_of_order_is_decided_in_this_method": false}, "notes_on_the_results": {"notes": ["The remaining notes are on the crystal's structure and ground state.", "The magnetic order is undecided, since the lowest states are too close to rank with confidence."]}, "run_times": {"this_property": ["Our DFT code, r²SCAN single point with Bader charges (24 atoms, 324 k-points, spin-polarised): 73 s on 16 vCPUs (AMD EPYC)."]}}